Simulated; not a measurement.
{"formula": "CaMnGe", "space_group": "P4/nmm", "property": "thermal expansion", "method": {"name": "the quasi-harmonic approximation to first order (Grüneisen's relation), by finite displacements in r²SCAN", "program": "The DFT code for the forces and stresses, with our own scripts for the phonons and their sums", "known_error": "In our test of r²SCAN on 31 insulators without moments, mostly simple and all bonded in three dimensions, the mean coefficient near 300 K was typically 9% from the measured one, and nine in ten were within 20%, while the seven whose axes were compared, all uniaxial, were typically 1 × 10⁻⁶/K off along an axis and 4 at worst, which a crystal that expands more may exceed."}, "notes": ["The phonons are frozen waves at 4 special wavevectors, in supercells of up to 48 atoms, with the crystal pulled and pushed by up to 0.8%.", "The modes and the stiffness are kept as at 0 K, so above 300 K a real crystal's coefficient usually rises further than these do.", "The full quasi-harmonic approximation, which lets the crystal soften as it swells, is no surer than the first order. Here the full approximation takes each frequency as a straight line in the strain. In our test on seven cubic crystals, a fifth to a third of its rise over the first-order value came from that simplification.", "The listed modes are at the volume of 0 K, and their Grüneisen parameters are for pressure from all sides. A single mode's is less sure than a group's, above all at a low frequency.", "Left out are defects, melting and other changes of phase, and any anharmonicity beyond the modes' shift with strain.", "The spins are held in their order of 0 K at every temperature, so the change of volume as that order is lost, as in Invar, is left out too, as is their heat capacity.", "Heat's excitation of an ion's low-lying d or f levels isn't calculated, so where such levels are unequally filled the axes can be far off.", "A mean coefficient is over the directions, and at one temperature unless a range is named. The bulk moduli are Reuss's bound. Those at 0 and 300 K are the static lattice's at those temperatures' volumes, so they have only the softening that comes from swelling. The modes are grouped by frequency, and their Grüneisen parameters are weighted by heat capacity. Those, the thermal pressures and any compliances are at the volume of 0 K with zero-point motion, and the mean coefficient is the thermal pressure over three times the modulus there.", "Wavevectors q are in the reciprocal axes of the conventional cell.", "The remaining notes are on the crystal's structure and ground state.", "r²SCAN can choose the wrong magnetic order, or give one to a crystal that really has none."], "caution": "Some of these results are doubtful; see the notes after them.", "structure": {"origin_choice": 2, "cell": {"a": 4.24, "c": 7.129}, "sites": [["Ca", "2c", 0.25, 0.25, 0.3333], ["Mn", "2a", 0.75, 0.25, 0], ["Ge", "2c", 0.25, 0.25, 0.782]], "relaxed_in": "r²SCAN", "starting_structure": "a measured one from the Crystallography Open Database"}, "values": {"mean_linear_expansion_at_300_K_1e-6_per_K": 14.1, "expansion_by_axis_at_300_K_1e-6_per_K": {"a": 14.6, "b": 14.6, "c": 13.1}, "thermal_pressure_by_axis_at_300_K_MPa_per_K": {"a": 2.4, "b": 2.4, "c": 2.2}, "compliances_at_0_K_per_TPa": {"S11 + S12": 9.56, "S13": -3.82, "S33": 14.2}, "mean_linear_expansion_by_temperature_1e-6_per_K": {"100 K": 9.5, "200 K": 13.2, "300 K": 14.1, "400 K": 14.4, "500 K": 14.6, "700 K": 14.7, "1000 K": 14.7, "1300 K": null}, "mean_linear_expansion_from_300_to_1000_K_1e-6_per_K": 14.6, "fully_quasi_harmonic_expansion_at_300_K_1e-6_per_K": 15.0, "electrons_part_of_expansion_1e-6_per_K": -0.1, "mean_gruneisen_parameter_at_300_K": 1.28, "mean_frequency_by_third_of_the_modes_cm-1": {"lowest": 109, "middle": 164, "highest": 211}, "gruneisen_parameter_by_third_of_the_modes": {"lowest": 1.1, "middle": 1.3, "highest": 1.4}, "part_of_mean_expansion_by_third_of_the_modes_1e-6_per_K": {"lowest": 4.3, "middle": 4.9, "highest": 5.0}, "thermal_pressure_at_300_K_MPa_per_K": 2.3, "zero_point_swelling_percent_of_volume": 0.53, "volume_at_300_K_Å3_per_atom": 21.66, "density_at_300_K_g_per_cm3": 4.28, "static_bulk_modulus_GPa": 56, "bulk_modulus_at_0_K_GPa": 55, "bulk_modulus_at_300_K_GPa": 54, "heat_capacity_at_constant_pressure_at_300_K_J_per_K_mol_atoms": 24.1, "specific_heat_at_300_K_J_per_g_K": 0.431, "calculated_wavevectors": [{"at": "q = (1/4, 0, 0)", "percent_of_zone": 25.0, "modes_as_cm-1_and_gruneisen_parameter": [[60, 1.6], [63, 0.5], [94, 1.1], [114, 0.9], [135, 1.1], [137, 1.6], [139, 1.5], [155, 1.6], [162, 1.5], [170, 1.23], [174, 1.11], [188, 1.9], [198, 1.48], [199, 1.24], [209, 1.49], [210, 1.47], [225, 1.09], [227, 1.03]]}, {"at": "q = (1/4, 0, 1/2)", "percent_of_zone": 25.0, "modes_as_cm-1_and_gruneisen_parameter": [[72, 2.4], [74, 1.0], [81, 0.6], [110, 0.9], [131, 0.8], [140, 1.7], [142, 1.0], [154, 1.6], [162, 1.5], [166, 1.5], [175, 1.6], [185, 1.2], [196, 1.5], [199, 1.23], [208, 1.42], [221, 1.18], [226, 1.2], [229, 1.27]]}, {"at": "q = (1/2, 1/4, 0)", "percent_of_zone": 25.0, "modes_as_cm-1_and_gruneisen_parameter": [[100, 1.4], [100, 1.4], [119, 0.8], [119, 0.8], [141, 1.6], [141, 1.6], [154, 0.8], [154, 0.8], [156, 1.4], [156, 1.4], [178, 1.34], [178, 1.34], [186, 1.62], [186, 1.62], [215, 1.36], [215, 1.36], [220, 1.48], [220, 1.48]]}, {"at": "q = (1/2, 1/4, 1/2)", "percent_of_zone": 25.0, "modes_as_cm-1_and_gruneisen_parameter": [[91, 0.5], [91, 0.5], [121, 1.1], [121, 1.1], [136, 1.3], [136, 1.3], [146, 1.4], [146, 1.4], [163, 1.2], [163, 1.2], [182, 1.38], [182, 1.38], [197, 1.74], [197, 1.74], [214, 1.42], [214, 1.42], [220, 1.19], [220, 1.19]]}]}, "measured": ["Measured: volume 21.68 Å³/atom (diffraction).", "Measured: volume 21.53 Å³/atom (diffraction)."], "ground_state": {"method": "r²SCAN", "program": "dft", "energy_above_hull_meV_per_atom": 0, "magnetic_order": "antiferromagnetic"}, "notes_on_the_results": {"notes": ["As a check, a set that samples the zone more coarsely (3 special wavevectors, in supercells of up to 36 atoms) gives a mean coefficient of 13.9 × 10⁻⁶/K and a mean Grüneisen parameter of 1.26, both at 300 K. Along an axis the two sets' coefficients differ by up to 0.8 × 10⁻⁶/K. Both sets were chosen by the learned potential PET-OMat, which gives 28.2 × 10⁻⁶/K for the mean coefficient at 300 K, on a structure that the potential relaxed and DFT didn't.", "By 1300 K its length along an axis has changed by over 1.7%, beyond which this first-order theory isn't trusted. At face value, and if the crystal stays solid, its mean coefficient is 14.7 × 10⁻⁶/K at 1300 K, which isn't counted as a result.", "In the coarser set of wavevectors, the Grüneisen parameters of the groups of modes differ by up to 0.07, and their mean frequencies by up to 2%.", "No mode at these wavevectors has a negative Grüneisen parameter.", "In DFT the crystal has no imaginary mode at the wavevectors that were calculated for these numbers, near the volume that zero-point motion gives it. The electrons are smeared by 0.25 eV, which can hide an instability that comes from states near the Fermi level. The crystal is stable throughout the zone in the learned potential PET-OMat, on a structure that the potential relaxed and DFT didn't.", "A separate calculation of its harmonic spectrum, by frozen waves, found no imaginary mode at its own wavevectors.", "The remaining notes are on the crystal's structure and ground state.", "Calculated moments can open a gap as narrow as this crystal's in one that is really a metal, as r²SCAN's do in TaSe₂, though a real gap may also be wider."]}, "run_times": {"this_property": ["The learned potential PET-OMat, relaxation, and quasi-harmonic phonons in supercells (6-atom unit cell): 77 s on 4 vCPUs (AMD EPYC).", "r²SCAN single point, 98 runs (spin-polarised): from 9 s (12 atoms, 392 k-points) to 5.3 min (36 atoms, 48 k-points) on 16 vCPUs, summing to 2.1 h.", "Together these used 34 vCPU-hours."]}}